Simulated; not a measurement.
{"formula": "BaCO3", "space_group": "Pnma", "property": "point defect", "of": {"defect": "interstitial Cu"}, "method": {"name": "HSE06 supercell at one k-point, with the atoms held where r²SCAN left them after a search in PBEsol, and corrected for its size", "program": "VASP 6.6.1, with our DFT code for the band gap and the permittivities, and pydefect 0.10.1 for the correction", "known_error": "This sort of defect wasn't checked systematically, but donors' levels deeper than 0.1 eV were 0.3 eV from measured ones on average, and anion vacancies' 0.5 eV."}, "notes": ["Charges from +3 to −1 were calculated, in a supercell of 80 atoms whose images lie 11.0 Å apart. There, at one mean-value k-point, away from Γ, VASP relaxed twelve defect structures with PBEsol, and then, with r²SCAN, the best at each charge that the defect held. A relaxation stops, often at its first step in the second functional, once it is predicted to gain under 4 meV more in the first or 8 meV in the second, and that gain is counted. One that runs out of steps may have up to 50 meV left. The size correction (after Kumagai and Oba) uses a static permittivity of 6.9 to 7.8 by axis.", "VASP then ran HSE06 on five of the defect's structures and on the perfect cell, with the atoms held. Those are the states that were stable in r²SCAN or might become so, with any other spin that lay lowest in PBEsol but that neither of the two could hold, and the hybrid hasn't tested any other charge. The valence-band top is the perfect cell's highest level, moved by r²SCAN's step from its k-point to the true top, and the gap of 6.3 eV is HSE06's by our DFT code.", "Where Cu has a partly filled d or f shell, its levels are less sure, since its structures and spins come from semilocal functionals, and a hybrid too can misplace such a shell.", "Each charge's spin was chosen at a k-point that splits degenerate levels, and in PBEsol unless another came close there, so a higher one may be the true one. Only its likeliest places were calculated, so a lower one may have been missed. Only the nearest neighbours are listed, so longer bonds may be left out.", "The remaining notes are on the crystal's structure and ground state.", "The gap in r²SCAN is typically 20 to 30% too narrow, by our tests."], "caution": "Some of these results are doubtful; see the notes after them.", "structure": {"cell": {"a": 6.396, "b": 5.332, "c": 8.948}, "sites": [["Ba", "4c", 0.2458, 0.25, 0.0838], ["C", "4c", 0.0823, 0.25, 0.7441], ["O", "4c", 0.0892, 0.25, 0.6001], ["O", "8d", 0.0825, 0.0406, 0.8163]], "relaxed_in": "r²SCAN", "starting_structure": "a measured one from the Crystallography Open Database"}, "values": {"host_band_gap_eV": 6.27, "stable_charges": [2, 1, -1], "transition_levels": [{"charges": "+2/+1", "above_valence_band_eV": 0.95, "below_conduction_band_eV": 5.32}, {"charges": "+1/-1", "above_valence_band_eV": 4.69, "below_conduction_band_eV": 1.58}]}, "ground_state": {"method": "r²SCAN", "program": "our DFT code", "energy_above_hull_meV_per_atom": 0, "magnetic_order": "none"}, "notes_on_the_results": {"notes": ["As the Fermi level rises through the gap, the defect's charge goes from +2 to +1, then −1. (+2/+1) lies 0.95 eV above the valence-band top and 5.32 eV below the conduction-band bottom. (+1/−1) lies 4.69 eV above the valence-band top and 1.58 eV below the conduction-band bottom. It takes more than one electron at once (negative U), and there the charge 0 lies 0.15 eV higher.", "Counting from the valence-band top, the study from r²SCAN's energies, in the same gap, has (+2/+1) at 1.03 eV; (+1/−1) at 4.58 eV.", "At a charge of +1, it has 2 O at 1.85 Å. At a charge of +2, with one unpaired electron and 71% of the atoms' spin on one Cu, it has 5 O at 1.98 to 2.30 Å. At a charge of −1, it has 3 O at 2.65 Å and 4 Ba at 2.97 to 3.13 Å, and 3 O atoms have moved 0.6 to 0.8 Å away from it.", "HSE06 often makes so wide a gap too narrow, by a few tenths of an eV or, in the widest, by over 2 eV, so levels may lie further from one edge or both than is given, and one just inside the true gap may be missed."]}, "run_times": {"this_property": ["Our DFT code, r²SCAN single point (20 atoms, 36 k-points): 11 s on 4 vCPUs (AMD EPYC).", "Our DFT code, HSE06 single point (20 atoms, 24 k-points): 39 s on 16 vCPUs (AMD EPYC).", "Our DFT code, r²SCAN single point with band energies (20 atoms, 90 k-points, bands at 4 k-points): 13 s on 4 vCPUs (AMD EPYC).", "Our DFT code, r²SCAN DFPT Γ-point phonons, permittivity and Born charges with their ground state (20 atoms, 36 k-points, further k-points of its own for the field's response): 31 s on 16 vCPUs (AMD EPYC).", "pydefect, finite-size charge corrections, 18 runs: 2 to 3 s each on 4 vCPUs, summing to 38 s.", "Its runs, timed or not, include those on the perfect crystal, and the semilocal search for the defect's structures."]}}